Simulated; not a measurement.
{"formula": "Rb2NiAuO4", "space_group": "Cm", "property": "effective masses", "method": {"name": "r²SCAN+U without spin–orbit coupling or phonons, as the bare bands' conductivity masses, averaged over each edge's carriers at 300 K", "program": "The DFT code and BoltzTraP2 26.3.1"}, "notes": ["A carrier's mass is the harmonic mean over directions.", "The distance to the next band is the least at one k-point, among the states within 0.1 eV of the edge.", "The masses are averaged over magnetic domains.", "Spin–orbit coupling on its heavy atoms can change the masses markedly.", "The moments are held in their order, which a real crystal may have lost at 300 K. Another order, even of nearly the same energy, can halve or double a heavy mass.", "Values are capped at 50 mₑ. A heavier mass is only rough, and the interpolation's noise can make it far too light.", "These masses can depend strongly on the U, and with the same U two codes differed by a quarter in one of our tests. Real carriers in such a crystal may hop as small polarons, which are left out.", "The remaining notes are on the crystal's structure and ground state.", "The crystal's structure is within 0.1 Å of space group Amm2.", "In our tests on oxides, the gap in r²SCAN with a U missed measured ones by 0.5 eV on average, and was about as often too wide as too narrow.", "r²SCAN+U can choose the wrong magnetic order, or give one to a crystal that really has none.", "With a U, an order of the d orbitals can distort a crystal far more than it really does."], "caution": "Some of these results are doubtful; see the notes after them.", "structure": {"cell": {"a": 12.098, "b": 4.752, "c": 5.748, "beta": 90.17}, "sites": [["Rb", "2a", 0, 0, 0], ["Rb", "2a", 0.3933, 0, 0.5002], ["Ni", "2a", 0.6966, 0, 0.5052], ["Au", "2a", 0.7009, 0, 0.0054], ["O", "2a", 0.592, 0, 0.7428], ["O", "2a", 0.5967, 0, 0.2737], ["O", "2a", 0.8003, 0, 0.7287], ["O", "2a", 0.8053, 0, 0.2762]], "relaxed_in": "r²SCAN+U (U = 2.4 eV on Ni)", "starting_structure": "a calculated one from the Open Quantum Materials Database"}, "values": {"electron_mass_mₑ": "over 50", "electron_masses_by_direction_mₑ": {"at 22° from [101]": "over 50", "at 17° from [10−1]": "over 50", "along b": "over 50"}, "electron_density_of_states_mass_mₑ": 28, "effective_density_of_conduction_states_at_300_K_per_cm3": 3.7e+21, "distance_to_the_next_conduction_band_of_its_spin_eV": 0.18, "hole_mass_mₑ": 3.2, "hole_masses_by_direction_mₑ": {"at 2° from the normal to the ab plane": 1.3, "at 2° from a": 8.8, "along b": 44}, "hole_density_of_states_mass_mₑ": 5.8, "effective_density_of_valence_states_at_300_K_per_cm3": 3.5e+20, "distance_to_the_next_valence_band_of_its_spin_eV": 0.32}, "ground_state": {"method": "r²SCAN+U", "program": "dft", "energy_above_hull_meV_per_atom": 7, "magnetic_order": "antiferromagnetic"}, "notes_on_the_results": {"notes": ["Electrons: 100 mₑ at 22° from [101], 500 at 17° from [10−1] and 700 along b, with a harmonic mean of 230. Their density-of-states mass, with all bands and valleys, is 28.1 mₑ. At the edge's own wavevector, the next band of its spin lies 0.35 eV higher. Among the states within 0.1 eV of the edge, that vertical distance falls to about 0.18 eV.", "The gap of these bands, 1.36 eV, is well under HSE06's, 2.68, but HSE06 can overstate the gaps of such compounds, so either may be the nearer.", "The magnetic cell is twice as large as the crystal's primitive cell. That folds the bands, so the next band can be the same one, brought from another wavevector.", "The remaining notes are on the crystal's structure and ground state.", "The crystal's relaxation began in space group Amm2 with 8 atoms in the primitive cell, and didn't keep that symmetry."], "on_the_method": {"known_error": "We have no test on magnets or on bands as narrow as its electrons' and holes', whose masses depend strongly on the functional and the U, and whose real carriers often hop as small polarons."}}, "run_times": {"this_property": ["r²SCAN+U single point with band energies, 5 runs (16 atoms, 144 k-points, spin-polarised): from 47 s (bands at 91 k-points) to 2.9 min (bands at 320 k-points) on 16 vCPUs, summing to 9.6 min.", "BoltzTraP2, band interpolation and Boltzmann transport (16 atoms, 8 bands, 632 irreducible k-points): 7 s on 4 vCPUs (AMD EPYC).", "Together these used 2.6 vCPU-hours."]}}